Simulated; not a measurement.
{"formula": "Fr3ScO3", "space_group": "C2/m", "property": "electric field gradients and quadrupole couplings", "method": {"name": "r²SCAN+rVV10", "program": "dft", "known_error": "In our tests on 74 crystals, 83 quadrupole couplings of various elements lay typically 10% from the measured ones, and within 25% four times in five, though small ones can be far off."}, "notes": ["The gradients are for atoms at rest. Vzz is the tensor's principal value of largest size. A coupling is the size of eQVzz/h, for the isotope's tabulated quadrupole moment Q (Stone, IAEA, INDC(NDS)-0833, 2021). A site's number counts its element's sites in the structure's order.", "We haven't compared a gradient at Fr1, Fr2 and Fr3 with measurement, so the known error doesn't cover it.", "The values leave out spin–orbit coupling.", "The remaining notes are on the crystal's structure and ground state.", "Nearly all the compounds of Fr from which the hull is built are copies of like elements' compounds, so a missing competing phase is likelier than usual.", "The gap in r²SCAN+rVV10 is typically 20 to 30% too narrow, by our tests."], "structure": {"cell": {"a": 7.865, "b": 12.554, "c": 7.579, "beta": 103.87}, "sites": [["Fr", "4g", 0, 0.209, 0], ["Fr", "4h", 0, 0.263, 0.5], ["Fr", "4i", 0.3628, 0, 0.1583], ["Sc", "4i", 0.1596, 0, 0.6519], ["O", "4i", 0.1034, 0, 0.3748], ["O", "8j", 0.2218, 0.3714, 0.2318]], "relaxed_in": "r²SCAN+rVV10", "starting_structure": "a guess, made by putting other elements into another crystal's structure, with its cell estimated from like compounds, by learned potentials and a fit to DFT's volumes"}, "values": {"sites": {"Fr1": {"Vzz_1e21_V_per_m2": -1.62, "asymmetry": 0.4}, "Fr2": {"Vzz_1e21_V_per_m2": -7.6, "asymmetry": 0.76}, "Fr3": {"Vzz_1e21_V_per_m2": -36.5, "asymmetry": 0.46}, "Sc": {"Vzz_1e21_V_per_m2": 5.77, "asymmetry": 0.34, "Vzz_axis": "at 90° to its shortest bond (to O)", "isotope": "45Sc", "quadrupole_coupling_size_MHz": 30.7, "highest_NQR_line_MHz": 6.5}, "O1": {"Vzz_1e21_V_per_m2": -2.37, "asymmetry": 0.59, "isotope": "17O", "quadrupole_coupling_size_MHz": 1.46, "highest_NQR_line_MHz": 0.415}, "O2": {"Vzz_1e21_V_per_m2": -2.53, "asymmetry": 0.67, "isotope": "17O", "quadrupole_coupling_size_MHz": 1.56, "highest_NQR_line_MHz": 0.437}}}, "ground_state": {"method": "r²SCAN+rVV10", "program": "dft", "energy_above_hull_meV_per_atom": 6, "magnetic_order": "none"}, "notes_on_the_results": {"notes": ["The remaining notes are on the crystal's structure and ground state.", "The crystal lies 6 meV per atom above another structure of this formula, one built by analogy with a form of Cs₃ScO₃, in space group P2_1/c."]}, "run_times": {"this_property": ["r²SCAN+rVV10 single point with electric field gradients (14 atoms, 5×5×5 k-mesh): 23 s on 16 vCPUs (Intel Xeon)."]}}